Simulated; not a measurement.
{"formula": "Fr2K5O2Cl3", "space_group": "I4/mmm", "property": "electric field gradients and quadrupole couplings", "method": {"name": "r²SCAN+rVV10", "program": "dft", "known_error": "In our tests on 74 crystals, 83 quadrupole couplings of various elements lay typically 10% from the measured ones, and within 25% four times in five, though small ones can be far off."}, "notes": ["The gradients are for atoms at rest. Vzz is the tensor's principal value of largest size. A coupling is the size of eQVzz/h, for the isotope's tabulated quadrupole moment Q (Stone, IAEA, INDC(NDS)-0833, 2021). A site's number counts its element's sites in the structure's order.", "We haven't compared a gradient at Fr with measurement, so the known error doesn't cover it.", "The values leave out spin–orbit coupling.", "The remaining notes are on the crystal's structure and ground state.", "Nearly all the compounds of Fr from which the hull is built are copies of like elements' compounds, so a missing competing phase is likelier than usual.", "The gap in r²SCAN+rVV10 is typically 20 to 30% too narrow, by our tests."], "values": {"sites": {"Fr": {"Vzz_1e21_V_per_m2": -22.7, "asymmetry": 0.0}, "K1": {"Vzz_1e21_V_per_m2": -9.83, "asymmetry": 0.0, "isotope": "39K", "quadrupole_coupling_size_MHz": 14.3, "highest_NQR_line_MHz": 7.16}, "K2": {"Vzz_1e21_V_per_m2": -9.17, "asymmetry": 0.16, "isotope": "39K", "quadrupole_coupling_size_MHz": 13.4, "highest_NQR_line_MHz": 6.71}, "O": {"Vzz_1e21_V_per_m2": 0.33, "asymmetry": 0.0, "isotope": "17O", "quadrupole_coupling_size_MHz": 0.204, "highest_NQR_line_MHz": 0.061}, "Cl1": {"Vzz_1e21_V_per_m2": -1.12, "asymmetry": 0.0, "Vzz_axis": "along c", "isotope": "35Cl", "quadrupole_coupling_size_MHz": 2.22, "highest_NQR_line_MHz": 1.11}, "Cl2": {"Vzz_1e21_V_per_m2": -0.52, "asymmetry": 0.0, "Vzz_axis": "along c", "isotope": "35Cl", "quadrupole_coupling_size_MHz": 1.02, "highest_NQR_line_MHz": 0.511}}}, "structure": {"cell": {"a": 5.131, "c": 27.412}, "sites": [["Fr", "4e", 0, 0, 0.194], ["K", "2a", 0, 0, 0], ["K", "8g", 0, 0.5, 0.0906], ["O", "4e", 0, 0, 0.094], ["Cl", "2b", 0, 0, 0.5], ["Cl", "4e", 0, 0, 0.3336]], "relaxed_in": "r²SCAN+rVV10", "starting_structure": "a guess, made by putting other elements into another crystal's structure, with its cell estimated from like compounds, by learned potentials and a fit to DFT's volumes"}, "ground_state": {"method": "r²SCAN+rVV10", "program": "dft", "energy_above_hull_meV_per_atom": 14, "magnetic_order": "none"}, "notes_on_the_results": {"notes": ["By Löwdin's projections, Cl1's p orbital along the axis of Vzz holds 1.93 electrons, and the two across it 1.92 each on average; Cl2's p orbital along the axis of Vzz holds 1.93 electrons, and the two across it 1.93 each on average. These counts move charge from anions to cations, so they compare only between sites with like neighbours, and to about 0.03 electron. In our tests an imbalance of under 0.2 electron followed the gradient poorly."]}, "run_times": {"this_property": ["r²SCAN+rVV10 single point with electric field gradients (12 atoms, 100 k-points): 33 s on 4 vCPUs (Intel Xeon).", "r²SCAN+rVV10 single point (12 atoms, 100 k-points): 36 s on 4 vCPUs (Intel Xeon).", "Together these used 4.6 vCPU-minutes."]}}